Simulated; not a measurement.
{"fragment": "CH3NHCHCH2", "formula": "C3H7N", "face": "Ni(111)", "about": "Part of a network of reactions for the thermal atomic layer deposition of Ni on itself. The slab was cut from the crystal at rev-vdW-DF2's lattice (a = 3.497 Å), and is 6.1 Å thick, with its lowest 50% of atoms held. It's a magnet in rev-vdW-DF2, with up to 0.7 μB on an atom, and the learned potentials that proposed its structures take no spin. In rev-vdW-DF2's tests of this slab with Cl, CO and an adatom, a finer k-mesh than the energies' moved an energy of adsorption by up to 0.01 eV (0.8%), a wider cell (where the site was the same) by 0.007 eV (0.4%), and more held layers by 0.01 eV (0.6%), where the percentages are of those energies' mean size. r²SCAN+rVV10 makes the clean slab a stronger magnet than rev-vdW-DF2 does (0.81 μB an atom against 0.65), and can stand apart on it: counted from CH₄ and H₂, it puts a C atom 0.48 eV higher, against at most 0.13 on the pure metals without spin.", "method": "Plane-wave PAW DFT. rev-vdW-DF2 made the structures and vibrations, from starts that learned potentials proposed, and r²SCAN+rVV10, optB88-vdW and RPBE are single points on those structures. optB88-vdW is close kin to rev-vdW-DF2, so their agreement shows little, and RPBE has no dispersion, so it binds large fragments too weakly. A star marks what is adsorbed. Each fragment is alone in its cell on a clean face, where a film that grows is crowded and rough. Energies are electronic, with no zero-point energy unless they say so. The slab is Ni64, with its lowest 32 atoms held, in a cell of 0.85 nm² by 22.5 Å, with a dipole correction. Its k-mesh is 2×2 shifted for structures and 3×3 shifted for energies, which are extrapolated from a Gaussian smearing of 0.2 eV. Each energy had a search for lower electronic states. rev-vdW-DF2's also tested for a magnet, and the other methods have spin only where it found one. Free molecules and solids were relaxed in rev-vdW-DF2 too, in cells and meshes of their own, and each method has one cutoff for them and the slab. Atoms count as bonded within 1.22 times the sum of their covalent radii plus 0.1 Å, and hollows of different stacking aren't told apart. Wavenumbers are with the slab held still, so by the reduced mass the stretch of a bond to one of its atoms is too low, by up to about half where that atom is much the lighter.", "search": "The learned potential PET-MAD relaxed 112 starts, which were made by docking it at random sites. It then tried 64 changes to the lowest. Another learned potential relaxed 144 more starts. DFT relaxed 5 of the proposed structures.", "known_errors": ["Against 9 binding energies of H, O and small molecules on Ru, Rh and Ir, derived from measurements, the mean absolute error was 0.33 eV (29% of the mean size) in rev-vdW-DF2, 0.49 (43%) in r²SCAN+rVV10, 0.33 (29%) in optB88-vdW and 0.29 (25%) in RPBE. In rev-vdW-DF2, all of them were too strong. RPBE's error is mostly that of NH₃ and two alkanes, which it binds too weakly or not at all. In rev-vdW-DF2, 7 differences between them of over 0.2 eV (0.61 on average) were 25% off, and 100% had the right sign. So rev-vdW-DF2 missed our pass mark (0.2 eV and 25%, with differences under 50% off and 85% right in sign). Trends between faces are barely tested. No measured case had a halogen, a precursor or a large ligand, or was on Mo or a compound.", "A random 75 early fragments were searched again, about three times as hard and from another seed. In rev-vdW-DF2 that found a state over 0.1 eV lower (3% of a mean formation energy) in 6 of them, by at most 0.8 eV. The larger ones among them had had about 50 to 65 starts on PET-MAD, where later ones have 112."], "adsorption_energy_eV": {"reaction": "CH3NHCHCH2(g) → CH3NHCHCH2*", "rev-vdW-DF2": -1.54, "r²SCAN+rVV10": -1.71, "optB88-vdW": -1.52, "RPBE": -0.29, "range": "1.42 eV, 112% of their mean size (0.19 eV without RPBE)", "signs": "agree"}, "formation_energy_eV": {"reaction": "3 CH4(g) + NH3(g) → CH3NHCHCH2* + 4 H2(g)", "rev-vdW-DF2": 2.06, "r²SCAN+rVV10": 2.34, "optB88-vdW": 2.05, "RPBE": 3.74, "range": "1.69 eV, 66% of their mean size (0.29 eV without RPBE)", "signs": "agree"}, "desorption": {"about": "Whole, by detailed balance with an ideal gas, assuming that every collision sticks with no barrier, on 15 sites a nm². It may react sooner. The adsorbate's atoms vibrate harmonically on a rigid slab, with imaginary modes and those under 50 cm⁻¹ raised to that, which understates the entropy of what is loosely bound.", "°C": [200, 300, 400], "rev-vdW-DF2_zero_point_change_on_adsorbing_eV": 0.04, "free_energy_of_adsorption_at_10_Pa_eV": {"rev-vdW-DF2": [-0.17, 0.11, 0.39], "r²SCAN+rVV10": [-0.34, -0.06, 0.22], "optB88-vdW": [-0.15, 0.13, 0.41]}, "log10_rate_constant_per_s": {"rev-vdW-DF2": [2.2, 5.0, 6.9], "r²SCAN+rVV10": [0.5, 3.5, 5.6], "optB88-vdW": [2.5, 5.2, 7.0], "range": [2.0, 1.7, 1.4]}, "unbound_at_this_structure_or_too_weakly_bound_for_a_rate_in": ["RPBE"]}, "in_rev-vdW-DF2": {"bonded": "C to 1 Ni (×2); N to 1 Ni", "bonds_to_the_slab_Å": {"C1–Ni(s)": [2.02], "C4–Ni(s)": [2.05], "N6–Ni(s)": [2.01]}, "own_bonds_Å": {"C1–C4": 1.42, "C4–N6": 1.44, "N6–C8": 1.48}, "bader_charge_e": -0.02, "bader_charges_e": {"C1": -0.13, "C4": 0.19, "N6": -0.98, "C8": 0.3}, "work_function_eV": {"clean": 5.33, "with_it": 3.92}, "d_band_centre_of_the_bonded_atoms_when_clean_eV": -1.46, "moment_of_the_cell_μB": {"clean": 41.45, "with_it": 40.7}, "largest_move_of_a_slab_atom_Å": 0.2, "wavenumbers_cm-1": "76 84 108 192 236 278 286 354 469 503 684 799 816 865 895 1013 1048 1120 1181 1195 1314 1392 1403 1431 1433 1451 2920 2997 3000 3001 3033 3085 3315", "poses_and_their_eV_above_it_on_the_structures_mesh": [["C to 1 Ni (×2); N to 1 Ni", 0.0], ["C to 3 Ni; C to 1 Ni; N to 1 Ni", 0.02], ["C to 1 Ni (×2); N to 1 Ni", 0.05], ["C to 3 Ni; C to 1 Ni; N to 1 Ni", 0.06]], "structure_Å": "C1 0.00 0.00 2.15; H2 0.87 -0.58 2.48; H3 -0.97 -0.42 2.45; C4 0.14 1.40 2.02; H5 1.09 1.90 2.27; N6 -0.99 2.30 2.09; H7 -1.84 1.78 2.32; C8 -0.82 3.45 3.01; H9 0.06 4.03 2.69; H10 -1.71 4.09 2.93; H11 -0.68 3.10 4.04; Ni(s) 0.13 0.47 0.20; Ni(s) -1.16 2.65 0.12"}, "run_times": ["a search for a fragment's poses with the learned potential PET-MAD (75 atoms): 546 s on 16 vCPUs (Intel Xeon).", "relaxations with a learned potential, and not DFT (75 atoms): 27 s on one shared H100.", "rev-vdW-DF2 relaxation of a slab, 6 runs (64 to 75 atoms): 78 to 534 s each on 16 vCPUs (AMD EPYC, Intel Xeon).", "rev-vdW-DF2 single point on a slab, with a search for lower electronic states, 4 runs (64 to 75 atoms): 145 to 361 s each on 16 vCPUs (AMD EPYC, Intel Xeon).", "r²SCAN+rVV10 single point on a slab, with a search for lower electronic states, 2 runs (64 to 75 atoms): 550 to 798 s each on 16 vCPUs (Intel Xeon).", "optB88-vdW single point on a slab, with a search for lower electronic states, 2 runs (64 to 75 atoms): 158 to 227 s each on 16 vCPUs (AMD EPYC, Intel Xeon).", "RPBE single point on a slab, with a search for lower electronic states, 2 runs (64 to 75 atoms): 259 to 316 s each on 16 vCPUs (Intel Xeon).", "rev-vdW-DF2 force constants of an adsorbate by finite differences in the DFT code, 2 runs (75 atoms): 724 to 1,014 s each on 16 vCPUs (AMD EPYC, Intel Xeon)."]}